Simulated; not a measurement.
{"formula": "Hf3Zn2Al3", "space_group": "Cmcm", "property": "electric field gradients and quadrupole couplings", "method": {"name": "r²SCAN", "program": "dft", "known_error": "In our tests on 74 crystals, 83 quadrupole couplings of various elements lay typically 10% from the measured ones, and within 25% four times in five, though small ones can be far off."}, "notes": ["The gradients are for atoms at rest. Vzz is the tensor's principal value of largest size. A coupling is the size of eQVzz/h, for the isotope's tabulated quadrupole moment Q (Stone, IAEA, INDC(NDS)-0833, 2021). A site's number counts its element's sites in the structure's order.", "Spin–orbit coupling is left out, which can move the gradients at and beside Hf. In our tests it moved some heavy elements' by next to nothing, and Bi's in Bi₂Se₃ by over half."], "caution": "Some of these results are doubtful; see the notes after them.", "values": {"sites": {"Hf1": {"Vzz_1e21_V_per_m2": 14.7, "asymmetry": 0.49, "isotope": "177Hf", "quadrupole_coupling_size_MHz": 1200, "highest_NQR_line_MHz": 251}, "Hf2": {"Vzz_1e21_V_per_m2": -13.3, "asymmetry": 0.16, "isotope": "177Hf", "quadrupole_coupling_size_MHz": 1082, "highest_NQR_line_MHz": 231}, "Zn": {"Vzz_1e21_V_per_m2": 3.38, "asymmetry": 0.37, "isotope": "67Zn", "quadrupole_coupling_size_MHz": 9.96, "highest_NQR_line_MHz": 2.92}, "Al1": {"Vzz_1e21_V_per_m2": 1.53, "asymmetry": 0.65, "Vzz_axis": "along c", "isotope": "27Al", "quadrupole_coupling_size_MHz": 5.41, "highest_NQR_line_MHz": 1.52}, "Al2": {"Vzz_1e21_V_per_m2": 1.75, "asymmetry": 0.45, "Vzz_axis": "at 73° to its shortest bond (to Zn)", "isotope": "27Al", "quadrupole_coupling_size_MHz": 6.19, "highest_NQR_line_MHz": 1.79}}}, "structure": {"cell": {"a": 4.054, "b": 10.008, "c": 13.787}, "sites": [["Hf", "4c", 0, 0.1484, 0.25], ["Hf", "8f", 0, 0.4278, 0.115], ["Zn", "8f", 0, 0.285, 0.6089], ["Al", "4c", 0, 0.8689, 0.25], ["Al", "8f", 0, 0.119, 0.0388]], "relaxed_in": "r²SCAN", "starting_structure": "a calculated one from the Alexandria database"}, "ground_state": {"method": "r²SCAN", "program": "dft", "energy_above_hull_meV_per_atom": 53, "magnetic_order": "none"}, "notes_on_the_results": {"notes": ["By Löwdin's projections, Al1's p orbital along the axis of Vzz holds 0.85 electrons, and the two across it 0.95 each on average; Al2's p orbital along the axis of Vzz holds 0.85 electrons, and the two across it 0.97 each on average. These counts move charge from anions to cations, so they compare only between sites with like neighbours, and to about 0.03 electron. In our tests an imbalance of under 0.2 electron followed the gradient poorly.", "At Hf1, Hf2 and Zn, a coarser mesh of k-points may change the gradient by up to a quarter, or by 0.04 × 10²¹ V/m² where it is small."]}, "run_times": {"this_property": ["r²SCAN single point with electric field gradients, 2 runs (16 atoms): 17 s (300 k-points) and 21 s (768 k-points) on 16 vCPUs (AMD EPYC).", "r²SCAN single point (16 atoms, 300 k-points): 20 s on 16 vCPUs (AMD EPYC).", "Together these used 15 vCPU-minutes."]}}